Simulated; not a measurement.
{"formula": "ZrNi4Sn", "space_group": "F-43m", "property": "electric field gradients and quadrupole couplings", "method": {"name": "r²SCAN", "program": "our DFT code", "known_error": "In our tests on 74 crystals, none a known magnet or with a U, 83 quadrupole couplings lay typically 10% from the measured ones, but small ones can be far off, and in four salts with nearly degenerate d orbitals Fe's Mössbauer splittings were mostly 1.6 to 3 times too large."}, "notes": ["The gradients are for atoms at rest. Vzz is the tensor's principal value of largest size. A coupling is the size of eQVzz/h, for the isotope's tabulated quadrupole moment Q (Stone, IAEA, INDC(NDS)-0833, 2021).", "Spin–orbit coupling is left out, which can move the gradients at and beside Sn. In our tests it moved some heavy elements' by next to nothing, and Bi's in Bi₂Se₃ by over half.", "The gradient at Ni is less sure than the known error says. In our repeats of gradients over 0.3 × 10²¹ V/m² that passed our other checks, our DFT code's and VASP's sizes differed by over a quarter at 17 of 48 sites of Ni and 12 of 44 of Ir, against 4% of all others.", "The gradients are those of the magnetic state, whose order, uneven filling of the orbitals or slight distortion can give a site a gradient or an asymmetry that the structure's symmetry forbids. Where it makes a site's atoms differ, the largest is given. An NQR line leaves out the hyperfine field of that order, which would split it."], "caution": "The crystal's structure or ground state is in some doubt; see the notes after the results.", "structure": {"cell": {"a": 6.87}, "sites": [["Zr", "4a", 0, 0, 0], ["Ni", "16e", 0.6252, 0.6252, 0.6252], ["Sn", "4c", 0.25, 0.25, 0.25]], "relaxed_in": "r²SCAN", "starting_structure": "a calculated one from the Materials Project"}, "values": {"sites": {"Zr": {"Vzz_1e21_V_per_m2": 0.0}, "Ni": {"Vzz_1e21_V_per_m2": -6.11, "asymmetry": 0.0, "Vzz_axis": "along ⟨111⟩", "isotope": "61Ni", "quadrupole_coupling_size_MHz": 23.9, "highest_NQR_line_MHz": 12.0}, "Sn": {"Vzz_1e21_V_per_m2": 0.0}}}, "ground_state": {"method": "r²SCAN", "program": "our DFT code", "energy_above_hull_meV_per_atom": 29, "magnetic_order": "ferromagnetic"}, "notes_on_the_results": {"notes": ["Among the atoms of Ni, Vzz lies along 4 different directions.", "By Löwdin's projections, Ni's d orbitals hold 8.85 electrons, and dxy + dx²−y² − (dxz + dyz)/2 − dz² is +0.01, with z along the axis of Vzz. These counts move charge from anions to cations, so they compare only between sites with like neighbours, and to about 0.03 electron. A positive imbalance makes Vzz more positive, but uneven p orbitals, which aren't counted, often outweigh it.", "The remaining notes are on the crystal's structure and ground state.", "DFT often gives a metal weak moments that the real one lacks, so this one's may not be real."]}, "run_times": {"this_property": ["Our DFT code, r²SCAN single point with electric field gradients (6 atoms, 17×17×17 k-mesh, spin-polarised): 33 s on 16 vCPUs (AMD EPYC).", "Our DFT code, r²SCAN single point with electric field gradients (6 atoms, 13×13×13 k-mesh, spin-polarised): 72 s on 4 vCPUs (AMD EPYC).", "Our DFT code, r²SCAN single point (6 atoms, 10×10×10 k-mesh, spin-polarised): 38 s on 4 vCPUs (AMD EPYC).", "Together these used 16 vCPU-minutes."]}}